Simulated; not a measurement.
{"formula": "TbBiNi2O6", "space_group": "R3", "property": "magnetic ground state among collinear orders", "method": {"name": "r²SCAN+U (U = 2.4 eV on Ni)", "program": "our DFT code", "known_error": "On oxides and halides with a U in our tests, it told rightly whether a magnet has a net moment or is an antiferromagnet in 158 of 184, missed measured ordered moments by 0.3 μB on average, and gave an order to 10 of 11 that really have none. Its competing phases and elements may have used any of our builds. Put on one zero, their energies agreed within 0.13 meV per atom in nine of ten, but about one magnetic run in fifty ended in another state."}, "notes": ["The moments are spins alone, and a site's is that within a sphere whose radius is about 0.4 of its atom's shortest bond.", "A label such as Ni1 counts that element's sites, in the structure's order.", "The values with spin–orbit coupling rest on a further run, with no atom moved and the spins started along c. All the others leave it out. That run, and the one without it on the same k-points, are VASP's in r²SCAN+U, since our DFT code can't add it with our PAW files that hold 4f electrons in the core. VASP's hold them there too.", "Tb is calculated as trivalent, with its 4f electrons held in the core, so their moment and levels are left out. Its PAW file is pslibrary's, regenerated with an added f projector that was set by agreement with VASP.", "Tb's filled 4f level can really lie above the anions' bands, and narrow the gap greatly.", "In our tests on oxides of divalent Mn or Ni, the gap in r²SCAN with a U was mostly too narrow, by up to 1.8 eV.", "The ground state's values with spin–orbit coupling are our DFT code's without it, plus the changes that VASP finds in r²SCAN+U, since our DFT code can't add it with our PAW files that hold 4f electrons in the core."], "caution": "Some of these results are doubtful; see the notes after them.", "structure": {"cell": {"a": 5.383, "c": 14.332}, "sites": [["Tb", "3a", 0, 0, 0], ["Bi", "3a", 0, 0, 0.4881], ["Ni", "3a", 0, 0, 0.2837], ["Ni", "3a", 0, 0, 0.7868], ["O", "9b", 0.0161, 0.3154, 0.8804], ["O", "9b", 0.0242, 0.6245, 0.0513]], "relaxed_in": "r²SCAN+U (U = 2.4 eV on Ni)", "starting_structure": "a calculated one from the Alexandria database"}, "values": {"magnetic_order_without_4f_moments": "ferrimagnetic", "kind_of_order_is_decided_in_this_method": true, "net_moment_without_4f_moments_μB_per_formula_unit": 0.0, "site_moments_without_4f_moments_μB": {"Ni1": 1.67, "Ni2": -1.67}, "with_spin_orbit": {"sizes_of_spin_moments_without_4f_moments_μB": {"Ni": 1.69}}, "without_it_on_the_same_k_points": {"sizes_of_spin_moments_without_4f_moments_μB": {"Ni": 1.69}}, "list_of_orders": [{"order": "the ground state's order (spins opposed in all of the Ni1–Ni2 pairs at 3.90 Å and all at 3.95 Å)", "energy_meV_per_magnetic_atom": -40}, {"order": "spins opposed in 2/3 of the Ni1–Ni2 pairs at 3.90 Å and 2/3 at 3.95 Å", "energy_meV_per_magnetic_atom": -27}, {"order": "spins opposed in none of the Ni1–Ni2 pairs at 3.90 Å and all at 3.95 Å", "energy_meV_per_magnetic_atom": -26}, {"order": "spins opposed in 1/3 of the Ni1–Ni2 pairs at 3.90 Å and 2/3 at 3.95 Å", "energy_meV_per_magnetic_atom": -22}, {"order": "parallel spins", "energy_meV_per_magnetic_atom": 0}]}, "ground_state": {"method": "r²SCAN+U", "program": "our DFT code", "energy_above_hull_meV_per_atom": 34}, "notes_on_the_results": {"notes": ["By their coarse meshes of k-points, the list's energies can be several meV off.", "Its opposed Ni moments are equal, as in an antiferromagnet, and it counts as ferrimagnetic only because no symmetry relates their sites. Spins are opposed in all of the Ni1–Ni2 pairs at 3.89 Å and in all at 3.95 Å. The pairs that O bridges at over 140° are Ni–O–Ni at 3.95 Å (143°), all opposed.", "This is the lowest state found from nine collinear starts. The list's distances and energies, per Ni, are from rougher runs with fewer k-points, on the structure relaxed from parallel spins. With the two compared states relaxed and with the full k-points, this state lies 43 meV per Ni below parallel spins. The list leaves out further states, from −18.3 up."]}}